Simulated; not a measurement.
{"formula": "Ti4CN2", "space_group": "Cmcm", "property": "plasma frequency and Fermi velocity", "method": {"name": "r²SCAN", "program": "The DFT code and BoltzTraP2 26.3.1", "known_error": "In our tests on 28 metals, its plasma frequencies missed the measured ones by 13% in the median and were mostly too high, most of all in the magnets Fe and FeSn, at 1.7 and 2.6 times the measured."}, "notes": ["BoltzTraP2 interpolated the bands from 648 irreducible k-points. The sums over the Fermi surface are at 300 K, without spin–orbit coupling. The plasma frequency is Drude's, unscreened. All electrons are taken to have one mean free path λ, which isn't calculated. Correlations that make electrons heavier are left out."], "structure": {"cell": {"a": 2.999, "b": 9.801, "c": 10.083}, "sites": [["Ti", "4a", 0, 0, 0], ["Ti", "4c", 0, 0.4484, 0.25], ["Ti", "8f", 0, 0.2762, 0.6187], ["C", "4c", 0, 0.1012, 0.25], ["N", "8f", 0, 0.3626, 0.0654]], "relaxed_in": "r²SCAN", "starting_structure": "a calculated one from the Alexandria database"}, "values": {"plasma_frequency_eV": 2.32, "rms_fermi_velocity_1e5_m_per_s": 2.86, "resistivity_times_mean_free_path_1e-16_ohm_m2": 27.8, "lowest_plasma_frequency_eV": 1.89, "highest_plasma_frequency_eV": 2.53, "resistivity_times_mean_free_path_along_best_axis_1e-16_ohm_m2": 22.0, "resistivity_times_mean_free_path_along_worst_axis_1e-16_ohm_m2": 43.3}, "ground_state": {"method": "r²SCAN", "program": "dft", "energy_above_hull_meV_per_atom": 94, "magnetic_order": "none"}, "notes_on_the_results": {"notes": ["The plasma frequency is 2.53 eV along a, 2.50 along c and 1.89 along b, with a root mean square of 2.32. On their own k-mesh, these sums have 0.27 states per eV and atom at the Fermi level.", "The resistivity times λ is 22.0 × 10⁻¹⁶ Ω m² along a, 25.4 along c and 43.3 along b, with a harmonic mean of 27.8."]}, "run_times": {"this_property": ["r²SCAN single point with band energies, 5 runs (14 atoms, 324 k-points): from 11 s (bands at 114 k-points) to 24 s (bands at 648 k-points) on 16 vCPUs (AMD EPYC), summing to 84 s.", "BoltzTraP2, band interpolation and Boltzmann transport, 3 runs (14 atoms, 8 bands): from 4 s (114 irreducible k-points) to 7 s (648 irreducible k-points) on 4 vCPUs (AMD EPYC), summing to 15 s.", "Together these used 23 vCPU-minutes."]}}